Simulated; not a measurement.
{"material": "amorphous Ge₀.₆Ti₀.₄O₂ on GaN", "family": "amorphous insulators on GaN and silicon carbide", "design": {"channel": "GaN", "host": "Ge", "guest": "Ti", "share": 0.4, "nitrogen": 0}, "what": "one cell of amorphous Ge₀.₆Ti₀.₄O₂", "formula": "Ti15Ge22O74", "method": "Quenched from the melt with the learned potential PET-MAD, which also gave the vibrations, and relaxed with its cell in r²SCAN (our DFT code). The gap with vibrations is from one snapshot, so its difference from the gap at rest is noisy. A gap is at Γ. It passes over one filled level for every 20 anions, and up to as many empty ones that are spread over fewer than ten atoms. The optical permittivity is from r²SCAN in VASP.", "check_against_measurements": {"summary": "Barriers for holes were compared with 18 photoemission values from three groups, mostly of simple oxides on GaN. A change of insulator within one group's values was 0.63 eV off, against 1.03 eV for predicting no change, but among the metal oxides alone it was hardly better than predicting no change. Barriers for electrons failed the same check (1.6 eV off, no better than no change), and oxynitrides, the interface's own dipole and the other properties are unchecked.", "properties": {"barrier for holes": {"bar": "missed, with an error in a change of 0.63 eV, where 0.5 was allowed and predicting no change gives 1.03", "least_change_taken_as_resolved": "0.65 eV"}}, "failed": {"barrier for electrons": "an error in a change of 1.63 eV, against a bar of 0.50 and 1.60 for predicting no change"}}, "known_limit": "Against 12 measured cases on GaN and SiC, ten of this method's conduction edges were within about 0.8 eV, as often high as low. MgO's was about 3 eV too low, and that of an oxide of Al and Ti 1.5 eV too high. So a change in the barrier for electrons between insulators was no better than predicting none.", "caveats": ["By our own rule, a cell is partly crystallised if its cations' strongest Bragg peak is over half a perfect crystal's. Glassy ones have 0.15 to 0.4 of it, and some lie between.", "The hybrid's gaps of these glasses can miss those of real films by about 2 eV either way. Silica's is 9.9 eV against a measured 8.9 (Afanas'ev and Stesmans, 2000), and MgO's barriers on GaN are 2.3 eV for holes and 0.1 for electrons, against a measured 1.2 and 2.8 (Supardan and colleagues, 2019)."], "quench_ps": 15.0, "partly_crystallised": false, "density_g_cm3": 3.351, "optical_permittivity_zz": 3.158, "gap_ev": {"r2scan": 3.768, "hse06": 5.043, "dielectric_dependent_pbe0": 6.496, "dielectric_dependent_pbe0_with_vibrations": 6.162}, "cations": {"Ge": {"anions_around": 4.091, "median_bond_angstrom": 1.75}, "Ti": {"anions_around": 5.2, "median_bond_angstrom": 1.891}}, "largest_force_left_ev_angstrom": 0.053, "structure_from_learned_potential": {"lattice_angstrom": [[12.035, 0.0, 0.0], [0.0, 12.035, 0.0], [0.0, 0.0, 12.035]], "sites_fractional": [["Ti", 0.6561, 0.8607, 0.6629], ["O", 0.2824, 0.8141, 0.4046], ["O", 0.948, 0.6453, 0.6301], ["Ti", 0.406, 0.5872, 0.8776], ["Ge", 0.4649, 0.4968, 0.4013], ["Ti", 0.2832, 0.7403, 0.7049], ["O", 0.4893, 0.5218, 0.2596], ["Ge", 0.8252, 0.66, 0.5502], ["Ge", 0.5518, 0.6373, 0.1984], ["O", 0.4174, 0.0568, 0.2232], ["Ge", 0.1637, 0.1706, 0.9268], ["O", 0.1764, 0.8472, 0.697], ["O", 0.509, 0.8948, 0.3475], ["Ge", 0.3202, 0.0786, 0.3298], ["Ge", 0.0661, 0.5867, 0.5723], ["Ge", 0.6341, 0.6771, 0.8164], ["O", 0.8469, 0.5266, 0.0599], ["O", 0.2621, 0.0591, 0.6465], ["Ge", 0.1666, 0.9872, 0.7303], ["O", 0.3837, 0.7356, 0.5623], ["O", 0.0593, 0.1978, 0.2225], ["O", 0.5329, 0.6167, 0.4564], ["O", 0.2596, 0.6318, 0.2891], ["Ti", 0.5696, 0.0252, 0.2851], ["O", 0.0182, 0.6007, 0.2028], ["O", 0.0863, 0.9801, 0.111], ["Ge", 0.0092, 0.1037, 0.1213], ["O", 0.0339, 0.1712, 0.9951], ["O", 0.7539, 0.5331, 0.544], ["O", 0.2808, 0.2158, 0.3383], ["O", 0.428, 0.7171, 0.942], ["O", 0.526, 0.4746, 0.6094], ["O", 0.1816, 0.0247, 0.873], ["O", 0.0955, 0.6126, 0.4299], ["Ti", 0.3901, 0.305, 0.9046], ["Ti", 0.1599, 0.2881, 0.286], ["O", 0.374, 0.8522, 0.7754], ["O", 0.8706, 0.6657, 0.4138], ["O", 0.23, 0.3024, 0.9621], ["O", 0.4527, 0.2199, 0.0073], ["Ge", 0.3271, 0.19, 0.653], ["O", 0.8737, 0.7763, 0.2236], ["O", 0.0735, 0.4509, 0.6195], ["O", 0.0183, 0.6654, 0.9674], ["Ti", 0.429, 0.8823, 0.4695], ["Ti", 0.7178, 0.531, 0.9846], ["O", 0.0733, 0.4574, 0.0206], ["O", 0.5083, 0.0142, 0.9198], ["O", 0.5727, 0.1382, 0.3865], ["O", 0.3548, 0.4635, 0.9595], ["Ge", 0.0, 0.1636, 0.7171], ["O", 0.4401, 0.7248, 0.1629], ["O", 0.5438, 0.895, 0.5743], ["Ge", 0.1855, 0.8703, 0.3073], ["O", 0.7587, 0.6361, 0.8745], ["O", 0.664, 0.3054, 0.5309], ["Ti", 0.2135, 0.9501, 0.0299], ["O", 0.0581, 0.8207, 0.3419], ["O", 0.1943, 0.6527, 0.6027], ["O", 0.1731, 0.8318, 0.9446], ["O", 0.1091, 0.2209, 0.7949], ["O", 0.2643, 0.1026, 0.0325], ["O", 0.6493, 0.7187, 0.268], ["Ge", 0.9844, 0.5635, 0.0677], ["O", 0.3381, 0.2111, 0.7963], ["O", 0.7242, 0.8649, 0.0754], ["O", 0.6082, 0.6846, 0.6694], ["O", 0.4997, 0.364, 0.8215], ["O", 0.1028, 0.3492, 0.4101], ["Ge", 0.5397, 0.2468, 0.4801], ["Ti", 0.9712, 0.6995, 0.3099], ["Ge", 0.6664, 0.4337, 0.6014], ["Ti", 0.4448, 0.0703, 0.043], ["O", 0.3691, 0.0203, 0.4543], ["O", 0.2358, 0.6448, 0.8327], ["Ge", 0.2994, 0.697, 0.1689], ["Ti", 0.2171, 0.4318, 0.0457], ["O", 0.8652, 0.1769, 0.7651], ["Ge", 0.1583, 0.6916, 0.9466], ["O", 0.761, 0.0469, 0.9358], ["Ge", 0.1122, 0.3276, 0.5535], ["O", 0.6946, 0.3839, 0.9554], ["O", 0.6047, 0.8214, 0.8255], ["O", 0.6202, 0.5864, 0.083], ["Ge", 0.738, 0.8206, 0.2146], ["O", 0.2306, 0.8283, 0.1711], ["O", 0.7705, 0.7882, 0.5916], ["Ge", 0.4892, 0.6219, 0.6006], ["O", 0.4786, 0.3529, 0.4014], ["O", 0.3997, 0.6138, 0.7231], ["O", 0.4591, 0.196, 0.5907], ["O", 0.0295, 0.0222, 0.6962], ["O", 0.7078, 0.9543, 0.2721], ["O", 0.7179, 0.9904, 0.7081], ["O", 0.8685, 0.0725, 0.1387], ["Ti", 0.7394, 0.0164, 0.0782], ["O", 0.234, 0.6205, 0.0592], ["O", 0.192, 0.013, 0.309], ["O", 0.6413, 0.193, 0.8032], ["Ge", 0.6412, 0.3345, 0.8304], ["Ti", 0.2534, 0.6527, 0.442], ["Ge", 0.7492, 0.0972, 0.8006], ["O", 0.2491, 0.2928, 0.5863], ["O", 0.7193, 0.4103, 0.7336], ["O", 0.5596, 0.5641, 0.8692], ["O", 0.011, 0.2301, 0.5882], ["O", 0.3335, 0.5264, 0.4621], ["O", 0.3699, 0.9198, 0.0268], ["O", 0.2206, 0.3888, 0.1861], ["O", 0.5935, 0.0632, 0.1254], ["Ti", 0.4547, 0.8678, 0.8967]]}, "structure_after_r2scan": {"lattice_angstrom": [[11.989, -0.08, 0.053], [-0.08, 12.003, -0.086], [0.053, -0.086, 12.053]], "sites_fractional": [["Ti", 0.6563, 0.8609, 0.6598], ["O", 0.2809, 0.8136, 0.4073], ["O", 0.9469, 0.6489, 0.6257], ["Ti", 0.4032, 0.5881, 0.8764], ["Ge", 0.4647, 0.4955, 0.3971], ["Ti", 0.2839, 0.7381, 0.7026], ["O", 0.4906, 0.5204, 0.2559], ["Ge", 0.824, 0.6605, 0.5468], ["Ge", 0.5522, 0.6382, 0.1973], ["O", 0.4178, 0.0576, 0.2238], ["Ge", 0.1635, 0.1698, 0.9252], ["O", 0.1773, 0.8453, 0.6954], ["O", 0.5052, 0.8947, 0.3465], ["Ge", 0.3209, 0.0801, 0.3316], ["Ge", 0.0641, 0.5854, 0.5703], ["Ge", 0.6343, 0.6783, 0.8151], ["O", 0.8463, 0.5282, 0.0615], ["O", 0.2577, 0.0595, 0.6454], ["Ge", 0.1641, 0.9849, 0.7306], ["O", 0.3843, 0.7337, 0.5619], ["O", 0.0622, 0.1959, 0.2244], ["O", 0.535, 0.6134, 0.4558], ["O", 0.2625, 0.6313, 0.2876], ["Ti", 0.5698, 0.0256, 0.285], ["O", 0.0203, 0.6024, 0.202], ["O", 0.0861, 0.9788, 0.1134], ["Ge", 0.0099, 0.102, 0.1226], ["O", 0.0342, 0.169, 0.9969], ["O", 0.7551, 0.5316, 0.5447], ["O", 0.2834, 0.218, 0.3382], ["O", 0.4254, 0.7192, 0.9427], ["O", 0.5261, 0.4742, 0.6116], ["O", 0.1803, 0.0235, 0.8732], ["O", 0.096, 0.6113, 0.4287], ["Ti", 0.3908, 0.3039, 0.9068], ["Ti", 0.1626, 0.2892, 0.2867], ["O", 0.3749, 0.8529, 0.7755], ["O", 0.8675, 0.6606, 0.4093], ["O", 0.2293, 0.3021, 0.9632], ["O", 0.455, 0.2212, 0.0085], ["Ge", 0.3238, 0.1909, 0.6551], ["O", 0.8752, 0.7799, 0.2225], ["O", 0.0678, 0.4502, 0.6186], ["O", 0.0186, 0.6644, 0.9675], ["Ti", 0.4275, 0.8841, 0.47], ["Ti", 0.7197, 0.5344, 0.9833], ["O", 0.0722, 0.4559, 0.0217], ["O", 0.5122, 0.0147, 0.9216], ["O", 0.5721, 0.1382, 0.3874], ["O", 0.3549, 0.4636, 0.9596], ["Ge", 0.9999, 0.1615, 0.7169], ["O", 0.4418, 0.7261, 0.1636], ["O", 0.5434, 0.8956, 0.574], ["Ge", 0.1852, 0.8703, 0.3112], ["O", 0.7589, 0.6375, 0.8719], ["O", 0.6636, 0.3046, 0.5318], ["Ti", 0.2142, 0.952, 0.0309], ["O", 0.0568, 0.8211, 0.3474], ["O", 0.1941, 0.6488, 0.6026], ["O", 0.1762, 0.832, 0.9435], ["O", 0.1081, 0.2203, 0.7958], ["O", 0.2651, 0.103, 0.0313], ["O", 0.6509, 0.7186, 0.2684], ["Ge", 0.985, 0.5635, 0.0678], ["O", 0.3359, 0.2078, 0.7992], ["O", 0.724, 0.864, 0.0765], ["O", 0.6095, 0.6855, 0.6682], ["O", 0.4991, 0.3619, 0.8203], ["O", 0.1046, 0.3486, 0.4118], ["Ge", 0.538, 0.2482, 0.4807], ["Ti", 0.9692, 0.7011, 0.3081], ["Ge", 0.6661, 0.4334, 0.6032], ["Ti", 0.4468, 0.071, 0.0447], ["O", 0.369, 0.0226, 0.4552], ["O", 0.2358, 0.6435, 0.8319], ["Ge", 0.3001, 0.6989, 0.1686], ["Ti", 0.2167, 0.4324, 0.0466], ["O", 0.8649, 0.1794, 0.7652], ["Ge", 0.1592, 0.6922, 0.9464], ["O", 0.7646, 0.0434, 0.9333], ["Ge", 0.1118, 0.3265, 0.5546], ["O", 0.6921, 0.3869, 0.9559], ["O", 0.6052, 0.8225, 0.8248], ["O", 0.6192, 0.5923, 0.0782], ["Ge", 0.7392, 0.8224, 0.2156], ["O", 0.2309, 0.8291, 0.1742], ["O", 0.7708, 0.7904, 0.5854], ["Ge", 0.49, 0.6204, 0.5997], ["O", 0.4818, 0.3521, 0.3983], ["O", 0.3989, 0.6143, 0.7217], ["O", 0.4561, 0.1981, 0.5911], ["O", 0.0262, 0.0186, 0.6996], ["O", 0.707, 0.9538, 0.2768], ["O", 0.719, 0.991, 0.7065], ["O", 0.8679, 0.0717, 0.1403], ["Ti", 0.7404, 0.0157, 0.0755], ["O", 0.2336, 0.622, 0.0582], ["O", 0.1921, 0.0132, 0.3121], ["O", 0.6412, 0.1914, 0.8086], ["Ge", 0.6409, 0.3344, 0.831], ["Ti", 0.2533, 0.6504, 0.4402], ["Ge", 0.7496, 0.0973, 0.801], ["O", 0.2484, 0.2958, 0.5915], ["O", 0.7195, 0.4098, 0.7342], ["O", 0.5563, 0.5662, 0.8655], ["O", 0.0129, 0.2246, 0.5874], ["O", 0.3328, 0.5236, 0.4584], ["O", 0.3713, 0.9218, 0.0291], ["O", 0.2221, 0.391, 0.1866], ["O", 0.5961, 0.0626, 0.1267], ["Ti", 0.4548, 0.8687, 0.8962]]}, "run_times": ["r²SCAN and HSE06 on the channel's crystal in our DFT code (4 atoms): 11 s on 16 vCPUs (Intel Xeon).", "melt, quench and vibrations of the glass with PET-MAD, 6 runs (111 atoms): 1,982 to 6,441 s each on 4 vCPUs (AMD EPYC).", "r²SCAN relaxation of the glass in our DFT code, 6 runs (111 atoms): 263 to 466 s each on 16 vCPUs (Intel Xeon).", "levels of the glass in our DFT code, once with HSE06 and twice with dielectric-dependent PBE0, 6 runs (111 atoms): 652 to 843 s each on 16 vCPUs (Intel Xeon).", "melt and quench of the insulator on the channel with PET-MAD, 10 runs (297 atoms): 1,392 to 2,674 s each on 16 vCPUs (AMD EPYC).", "r²SCAN relaxation of the stack in our DFT code, 10 runs (387 atoms): 371 to 1,513 s each on 16 vCPUs (AMD EPYC, Intel Xeon)."]}